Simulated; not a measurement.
{"material": "KNbO₃/Ba₀.₅Pb₀.₅SnO₃ on LaScO₃(001)", "family": "junctions of perovskite oxides", "design": {"substrate": "LaScO3", "face": "001", "first": "KNbO3", "second": "Ba0.5Pb0.5SnO3"}, "junction": "KNbO₃/Ba₀.₅Pb₀.₅SnO₃ on LaScO₃(001)", "structure": "perovskite", "substrate": "LaScO₃", "face": "(001)", "method": {"program": "dft", "version": "0.2.0 for most permittivities and relaxations of superlattices", "settings": "PAW at 520 eV. Each layer is relaxed in r²SCAN as a strained bulk crystal. Its band edges are those of a dielectric-dependent hybrid, which is PBE0 with its share of exact exchange set once to the inverse of the layer's electronic permittivity in r²SCAN. r²SCAN adds the shifts from a finer k-mesh and from spin–orbit coupling. The potentials at the atoms of an r²SCAN superlattice line up the two layers, whose middles are held while the interfaces relax, and the barriers are the mean of its two interfaces'."}, "check_against_measurements": {"summary": "The barrier for holes was compared with five measured junctions (Schafranek et al., 2011; Treske et al., 2015; Baniecki et al., 2017; Kim et al., 2019; Hoffmann et al., 2026), which are too few for a verdict. Two of the five are photoemission values that their authors think 0.3 and 0.4 eV too small, and two more junctions were left out since laboratories disagree. Its mean error was 0.58 eV in a value, more than the measured values' mean size of 0.34 eV, and 0.43 eV in a change between two junctions, which beats predicting no change (0.73 eV) only through one of the five. Two barriers calculated as 1.1 eV were measured as 0.16 and 0.30 eV, and one calculated as −0.54 eV as 0.15 eV. HSE06, which hadn't been chosen beforehand, did better on the same five, with 0.37 eV in a value and 0.16 eV in a change. The barrier for electrons did worse than predicting no change, with a mean error of 1.2 eV on six junctions, whose values were derived from valence offsets and gaps, or from tunnelling fits that their authors call underestimates (Kim et al., 2017 and 2019; Cho et al., 2021). Alloys and the gaps are unchecked.", "properties": {"barrier for holes": {"bar": "missed, with too few cases, an error in a change of 0.43 eV, against a bar of 0.35 and 0.73 for predicting no change, and an error in a value of 0.58 eV, against a bar of 0.17", "least_change_taken_as_resolved": "0.75 eV"}}, "failed": {"barrier for electrons": "an error in a change of 0.83 eV, against a bar of 0.13 and 0.27 for predicting no change"}}, "warnings": "An alloy is one small ordered cell, the interfaces are undoped, and the atoms don't vibrate. Whether a layer could be grown, or would relax its strain, separate or take another structure, is untested. Each bulk layer keeps a centre of inversion, so a ferroelectric is calculated unpolarised. The superlattice's free planes can polarise. In five junctions with a titanate, barring their moves in the plane changed the r²SCAN line-up by up to 0.05 eV. Relaxed in the DFT code's r²SCAN, eleven alloys' lattice constants lay from 0.1% below to 0.8% above the interpolated ones, so an alloy's strains can be out by that much. Two B cations in equal amounts are in rock-salt order, whose gap may be far from a random alloy's. The layers share an AO plane at one interface and a BO₂ plane at the other, and the barriers are the mean of the two. Those planes leave no charge even where the cations' valences differ, so any electron gas is left out.", "definitions": "The barrier for electrons is the second layer's conduction edge less the first's, and that for holes is the first's valence edge less the second's. Of the four methods, the last is the result, and the only one that the check against measurements speaks of. The substrate only sets the lattice in the plane. Strain is positive under tension, against a lattice that in an alloy is interpolated linearly between calculated ones.", "barriers_from_the_first_layer_into_the_second_eV": {"r²SCAN": {"electrons": 0.155, "holes": 0.107}, "HSE06": {"electrons": 0.092, "holes": -0.031}, "dielectric-dependent hybrid": {"electrons": 0.123, "holes": 0.175}, "that hybrid with spin–orbit coupling": {"electrons": 0.147, "holes": 0.172}}, "calculated_alignment": "straddling (type I)", "layers": [{"material": "KNbO₃", "is_an_ordered_model_of_an_alloy": false, "strains_along_the_cell_vectors_in_the_plane_percent": [1.43, 1.43], "principal_strains_in_the_plane_percent": [1.43, 1.43], "strain_along_the_growth_percent": -0.52, "mean_bonds_A": {"Nb–O": 2.014}, "mean_B_O_B_angles_degrees": {"in the plane": 180.0, "across the plane": 180.0}, "electronic_permittivity_r2scan": 5.81, "share_of_exact_exchange": 0.172, "orbitals_of_the_edges_r2scan": {"valence": {"O 2p": 1.0}, "conduction": {"Nb 4d": 1.0}}, "gap_eV": {"r²SCAN": 1.857, "HSE06": 2.728, "dielectric-dependent hybrid": 2.822, "that hybrid with spin–orbit coupling": 2.785}, "structure_before_relaxing_A": {"symbols": ["O", "O", "O", "O", "O", "O", "O", "O", "O", "O", "O", "O", "Nb", "Nb", "Nb", "Nb", "K", "K", "K", "K"], "cell": [[5.733, 0.0, 0.0], [0.0, 5.733, 0.0], [0.0, 0.0, 7.924057]], "positions": [[1.289925, 1.576575, -0.19813], [4.156425, 1.289925, 0.19813], [1.576575, 4.443075, -0.19813], [4.443075, 4.156425, 0.19813], [0.286609, 0.0, 1.981014], [2.579891, 2.8665, 1.981014], [1.289925, 1.576575, 4.160158], [4.156425, 1.289925, 3.763899], [1.576575, 4.443075, 4.160158], [4.443075, 4.156425, 3.763899], [-0.286609, 0.0, 5.943043], [3.153109, 2.8665, 5.943043], [0.0, 0.0, 0.0], [2.8665, 2.8665, 0.0], [0.0, 0.0, 3.962029], [2.8665, 2.8665, 3.962029], [2.8665, 0.0, 1.981014], [0.0, 2.8665, 1.981014], [2.8665, 0.0, 5.943043], [0.0, 2.8665, 5.943043]]}, "structure_after_relaxing_A": {"symbols": ["O", "O", "O", "O", "O", "O", "O", "O", "O", "O", "O", "O", "Nb", "Nb", "Nb", "Nb", "K", "K", "K", "K"], "cell": [[5.733, 0.0, 0.0], [0.0, 5.733, 0.0], [0.0, 0.0, 7.950226]], "positions": [[1.433238, 1.433248, 7.949945], [4.299738, 1.433252, 0.000281], [1.433262, 4.299748, 7.949945], [4.299762, 4.299752, 0.000281], [0.000409, -3e-06, 1.987557], [2.866091, 2.866497, 1.987557], [1.433238, 1.433248, 3.975394], [4.299738, 1.433252, 3.974832], [1.433262, 4.299748, 3.975394], [4.299762, 4.299752, 3.974832], [5.732591, 3e-06, 5.96267], [2.866909, 2.866503, 5.96267], [-0.0, -0.0, 0.0], [2.8665, 2.8665, 0.0], [-0.0, 0.0, 3.975113], [2.8665, 2.8665, 3.975113], [2.866489, -2e-06, 1.987557], [1.1e-05, 2.866498, 1.987557], [2.866511, 2e-06, 5.96267], [-1.1e-05, 2.866502, 5.96267]]}}, {"material": "Ba₀.₅Pb₀.₅SnO₃", "is_an_ordered_model_of_an_alloy": true, "strains_along_the_cell_vectors_in_the_plane_percent": [-1.17, -1.17], "principal_strains_in_the_plane_percent": [-1.17, -1.17], "strain_along_the_growth_percent": 1.47, "mean_bonds_A": {"Sn–O": 2.058}, "mean_B_O_B_angles_degrees": {"in the plane": 165.0, "across the plane": 172.5}, "electronic_permittivity_r2scan": 4.89, "share_of_exact_exchange": 0.205, "orbitals_of_the_edges_r2scan": {"valence": {"O 2s": 0.005, "O 2p": 0.738, "Sn 5p": 0.013, "Pb 6s": 0.239}, "conduction": {"O 2s": 0.178, "O 2p": 0.168, "Sn 5s": 0.613, "Ba 6s": 0.013, "Pb 6s": 0.025}}, "gap_eV": {"r²SCAN": 2.12, "HSE06": 2.789, "dielectric-dependent hybrid": 3.12, "that hybrid with spin–orbit coupling": 3.105}, "structure_before_relaxing_A": {"symbols": ["O", "O", "O", "O", "O", "O", "O", "O", "O", "O", "O", "O", "Sn", "Sn", "Sn", "Sn", "Ba", "Pb", "Ba", "Pb"], "cell": [[5.733, 0.0, 0.0], [0.0, 5.733, 0.0], [0.0, 0.0, 8.261241]], "positions": [[1.289925, 1.576575, -0.206552], [4.156425, 1.289925, 0.206552], [1.576575, 4.443075, -0.206552], [4.443075, 4.156425, 0.206552], [0.28662, 0.0, 2.06531], [2.57988, 2.8665, 2.06531], [1.576575, 1.289925, 4.337173], [4.443075, 1.576575, 3.924068], [1.289925, 4.156425, 4.337173], [4.156425, 4.443075, 3.924068], [-0.28662, 0.0, 6.19593], [3.15312, 2.8665, 6.19593], [0.0, 0.0, 0.0], [2.8665, 2.8665, 0.0], [0.0, 0.0, 4.13062], [2.8665, 2.8665, 4.13062], [2.8665, 0.0, 2.06531], [0.0, 2.8665, 2.06531], [2.8665, 0.0, 6.19593], [0.0, 2.8665, 6.19593]]}, "structure_after_relaxing_A": {"symbols": ["O", "O", "O", "O", "O", "O", "O", "O", "O", "O", "O", "O", "Sn", "Sn", "Sn", "Sn", "Ba", "Pb", "Ba", "Pb"], "cell": [[5.733, 0.0, 0.0], [0.0, 5.733, 0.0], [0.0, -0.029605, 8.323963]], "positions": [[1.241623, 1.59715, 8.262495], [4.120716, 1.256501, 0.048122], [1.612284, 4.446894, 8.275841], [4.491377, 4.106246, 0.061468], [0.07774, -0.007401, 2.080991], [2.6713, 2.859099, 2.080991], [1.612284, 1.241699, 4.210104], [4.491377, 1.611952, 4.100513], [1.241623, 4.091443, 4.223449], [4.120716, 4.461696, 4.113859], [5.65526, -0.022204, 6.242972], [3.0617, 2.844296, 6.242972], [0.0, 0.0, -0.0], [2.8665, 2.8665, -0.0], [0.0, -0.014802, 4.161981], [2.8665, 2.851698, 4.161981], [2.880522, -0.007401, 2.080991], [0.116175, 2.859099, 2.080991], [2.852478, -0.022204, 6.242972], [-0.116175, 2.844296, 6.242972]]}}], "superlattice": {"thicknesses_A": {"Ba₀.₅Pb₀.₅SnO₃": 22.9, "KNbO₃": 25.8}, "atoms_held": [1, 3, 6, 8, 11, 14, 17, 20, 23, 26, 29, 31, 34, 36, 39, 42, 45, 48, 51, 53, 56, 59, 63, 66, 70, 73, 76, 79, 82, 85, 89, 92, 95, 98, 102, 105, 108, 111, 115, 118], "structure_before_relaxing_A": {"symbols": ["O", "O", "O", "O", "O", "O", "O", "O", "O", "O", "O", "O", "O", "O", "O", "O", "O", "O", "O", "O", "O", "O", "O", "O", "O", "O", "O", "O", "O", "O", "O", "O", "O", "Sn", "Sn", "Sn", "Sn", "Sn", "Sn", "Sn", "Sn", "Sn", "Sn", "Sn", "Ba", "Ba", "Ba", "Pb", "Pb", "Pb", "Ba", "Ba", "Pb", "Pb", "Pb", "O", "O", "O", "O", "O", "O", "O", "O", "O", "O", "O", "O", "O", "O", "O", "O", "O", "O", "O", "O", "O", "O", "O", "O", "O", "O", "O", "O", "O", "O", "O", "O", "O", "O", "O", "O", "O", "O", "O", "Nb", "Nb", "Nb", "Nb", "Nb", "Nb", "Nb", "Nb", "Nb", "Nb", "Nb", "Nb", "Nb", "K", "K", "K", "K", "K", "K", "K", "K", "K", "K", "K", "K", "K"], "cell": [[5.733, 0.0, 0.0], [0.0, 5.733, 0.0], [0.0, -0.081414, 48.729133]], "positions": [[1.241623, 1.545341, 48.667665], [1.241623, 1.59715, 8.262495], [1.241623, 1.567545, 16.586458], [4.120716, 1.226896, 8.372085], [4.120716, 1.197291, 16.696048], [1.612284, 4.395085, 48.681011], [1.612284, 4.446894, 8.275841], [1.612284, 4.417289, 16.599804], [4.491377, 4.076641, 8.385431], [4.491377, 4.047036, 16.709394], [0.07774, 5.725599, 2.080991], [0.07774, 5.695994, 10.404954], [0.07774, 5.666389, 18.728917], [2.6713, 2.859099, 2.080991], [2.6713, 2.829494, 10.404954], [2.6713, 2.799889, 18.728917], [1.612284, 1.241699, 4.210104], [1.612284, 1.212094, 12.534067], [1.612284, 1.182489, 20.85803], [4.491377, 1.611952, 4.100513], [4.491377, 1.582347, 12.424476], [4.491377, 1.552742, 20.748439], [1.241623, 4.091443, 4.223449], [1.241623, 4.061838, 12.547412], [1.241623, 4.032233, 20.871375], [4.120716, 4.461696, 4.113859], [4.120716, 4.432091, 12.437822], [4.120716, 4.402486, 20.761785], [5.65526, 5.710796, 6.242972], [5.65526, 5.681191, 14.566935], [3.0617, 2.844296, 6.242972], [3.0617, 2.814691, 14.566935], [3.0617, 2.785086, 22.890898], [-0.0, -0.0, 0.0], [-0.0, 5.703395, 8.323963], [-0.0, 5.67379, 16.647926], [2.8665, 2.836895, 8.323963], [2.8665, 2.80729, 16.647926], [-0.0, 5.718198, 4.161981], [-0.0, 5.688593, 12.485944], [-0.0, 5.658988, 20.809907], [2.8665, 2.851698, 4.161981], [2.8665, 2.822093, 12.485944], [2.8665, 2.792488, 20.809907], [2.880522, 5.725599, 2.080991], [2.880522, 5.695994, 10.404954], [2.880522, 5.666389, 18.728917], [0.116175, 2.859099, 2.080991], [0.116175, 2.829494, 10.404954], [0.116175, 2.799889, 18.728917], [2.852478, 5.710796, 6.242972], [2.852478, 5.681191, 14.566935], [5.616825, 2.844296, 6.242972], [5.616825, 2.814691, 14.566935], [5.616825, 2.785086, 22.890898], [1.433238, 1.351834, 24.878174], [1.433238, 1.351834, 32.8284], [1.433238, 1.351834, 40.778626], [4.299738, 1.351838, 24.878736], [4.299738, 1.351838, 32.828962], [4.299738, 1.351838, 40.779188], [4.299738, 1.433252, 0.000281], [1.433262, 4.218334, 24.878174], [1.433262, 4.218334, 32.8284], [1.433262, 4.218334, 40.778626], [4.299762, 4.218338, 24.878736], [4.299762, 4.218338, 32.828962], [4.299762, 4.218338, 40.779188], [4.299762, 4.299752, 0.000281], [0.000409, 5.651583, 26.866012], [0.000409, 5.651583, 34.816238], [0.000409, 5.651583, 42.766464], [2.866091, 2.785083, 26.866012], [2.866091, 2.785083, 34.816238], [2.866091, 2.785083, 42.766464], [1.433238, 1.351834, 28.853849], [1.433238, 1.351834, 36.804075], [1.433238, 1.351834, 44.754301], [4.299738, 1.351838, 28.853287], [4.299738, 1.351838, 36.803513], [4.299738, 1.351838, 44.753739], [1.433262, 4.218334, 28.853849], [1.433262, 4.218334, 36.804075], [1.433262, 4.218334, 44.754301], [4.299762, 4.218338, 28.853287], [4.299762, 4.218338, 36.803513], [4.299762, 4.218338, 44.753739], [5.732591, 5.651589, 22.890899], [5.732591, 5.651589, 30.841125], [5.732591, 5.651589, 38.791351], [5.732591, 5.651589, 46.741577], [2.866909, 2.785089, 30.841125], [2.866909, 2.785089, 38.791351], [2.866909, 2.785089, 46.741577], [-0.0, 5.651586, 24.878455], [-0.0, 5.651586, 32.828681], [-0.0, 5.651586, 40.778907], [2.8665, 2.785086, 24.878455], [2.8665, 2.785086, 32.828681], [2.8665, 2.785086, 40.778907], [2.8665, 2.8665, -0.0], [-0.0, 5.651586, 28.853568], [-0.0, 5.651586, 36.803794], [-0.0, 5.651586, 44.75402], [2.8665, 2.785086, 28.853568], [2.8665, 2.785086, 36.803794], [2.8665, 2.785086, 44.75402], [2.866489, 5.651584, 26.866012], [2.866489, 5.651584, 34.816238], [2.866489, 5.651584, 42.766464], [1.1e-05, 2.785084, 26.866012], [1.1e-05, 2.785084, 34.816238], [1.1e-05, 2.785084, 42.766464], [2.866511, 5.651588, 22.890899], [2.866511, 5.651588, 30.841125], [2.866511, 5.651588, 38.791351], [2.866511, 5.651588, 46.741577], [5.732989, 2.785088, 30.841125], [5.732989, 2.785088, 38.791351], [5.732989, 2.785088, 46.741577]]}, "structure_after_relaxing_A": {"symbols": ["O", "O", "O", "O", "O", "O", "O", "O", "O", "O", "O", "O", "O", "O", "O", "O", "O", "O", "O", "O", "O", "O", "O", "O", "O", "O", "O", "O", "O", "O", "O", "O", "O", "Sn", "Sn", "Sn", "Sn", "Sn", "Sn", "Sn", "Sn", "Sn", "Sn", "Sn", "Ba", "Ba", "Ba", "Pb", "Pb", "Pb", "Ba", "Ba", "Pb", "Pb", "Pb", "O", "O", "O", "O", "O", "O", "O", "O", "O", "O", "O", "O", "O", "O", "O", "O", "O", "O", "O", "O", "O", "O", "O", "O", "O", "O", "O", "O", "O", "O", "O", "O", "O", "O", "O", "O", "O", "O", "O", "Nb", "Nb", "Nb", "Nb", "Nb", "Nb", "Nb", "Nb", "Nb", "Nb", "Nb", "Nb", "Nb", "K", "K", "K", "K", "K", "K", "K", "K", "K", "K", "K", "K", "K"], "cell": [[5.733, 0.0, 0.0], [0.0, 5.733, 0.0], [0.0, -0.081414, 48.729133]], "positions": [[1.478158, 1.371636, 48.787397], [1.241623, 1.59715, 8.262495], [1.253213, 1.555581, 16.610237], [4.120716, 1.226896, 8.372085], [4.11105, 1.180545, 16.711577], [1.483582, 4.191007, 48.827566], [1.612284, 4.446894, 8.275841], [1.614303, 4.415566, 16.615126], [4.491377, 4.076641, 8.385431], [4.508108, 4.032184, 16.675106], [5.4e-05, 5.878893, 2.089795], [0.07774, 5.695994, 10.404954], [0.038398, 5.505473, 18.740271], [2.95049, 2.821488, 2.076644], [2.6713, 2.829494, 10.404954], [2.727856, 2.848067, 18.739122], [1.606402, 1.244039, 4.212272], [1.612284, 1.212094, 12.534067], [1.578871, 1.205026, 20.802421], [4.485454, 1.607723, 4.139409], [4.491377, 1.582347, 12.424476], [4.478875, 1.551828, 20.776867], [1.271345, 4.127623, 4.168713], [1.241623, 4.061838, 12.547412], [1.220164, 4.025017, 20.858559], [4.14561, 4.439085, 4.120158], [4.120716, 4.432091, 12.437822], [4.188824, 4.326952, 20.853289], [5.661358, 5.575763, 6.245671], [5.65526, 5.681191, 14.566935], [3.04944, 2.872423, 6.242376], [3.0617, 2.814691, 14.566935], [2.996202, 2.775932, 22.911805], [-0.002779, -0.022926, 0.01668], [0.0, 5.703395, 8.323963], [0.000482, 5.68204, 16.649474], [2.8665, 2.836895, 8.323963], [2.869488, 2.804912, 16.656765], [-0.000157, 5.716745, 4.16592], [0.0, 5.688593, 12.485944], [0.000522, 5.679069, 20.828874], [2.839851, 2.852984, 4.159155], [2.8665, 2.822093, 12.485944], [2.835106, 2.78853, 20.825083], [2.846459, 5.704, 2.069977], [2.880522, 5.695994, 10.404954], [2.880665, 5.6734, 18.765524], [-0.189456, 2.711718, 2.098595], [0.116175, 2.829494, 10.404954], [0.090993, 2.944213, 18.723689], [2.852781, 5.724954, 6.238903], [2.852478, 5.681191, 14.566935], [5.604857, 2.968749, 6.247605], [5.616825, 2.814691, 14.566935], [5.528256, 2.845704, 22.673388], [1.463235, 1.372222, 24.872352], [1.433238, 1.351834, 32.8284], [1.421834, 1.310768, 40.77965], [4.330464, 1.340937, 24.897091], [4.299738, 1.351838, 32.828962], [4.313627, 1.31063, 40.78107], [4.28733, 1.465735, 0.090775], [1.466327, 4.205998, 24.857537], [1.433262, 4.218334, 32.8284], [1.451072, 4.172859, 40.781694], [4.350072, 4.224767, 24.880087], [4.299762, 4.218338, 32.828962], [4.283976, 4.172618, 40.781104], [4.279352, 4.258737, 0.099937], [0.023656, 5.67299, 26.864577], [0.000409, 5.651583, 34.816238], [0.002568, 5.645893, 42.764552], [2.876912, 2.813814, 26.858275], [2.866091, 2.785083, 34.816238], [2.868178, 2.772656, 42.770075], [1.448891, 1.39238, 28.850808], [1.433238, 1.351834, 36.804075], [1.456384, 1.384254, 44.758216], [4.276436, 1.387034, 28.849045], [4.299738, 1.351838, 36.803513], [4.280851, 1.383918, 44.75675], [1.412042, 4.252382, 28.856625], [1.433262, 4.218334, 36.804075], [1.426004, 4.239126, 44.749554], [4.314099, 4.257969, 28.849012], [4.299762, 4.218338, 36.803513], [4.313451, 4.239582, 44.748944], [5.721198, 5.668098, 22.909694], [5.732017, 5.674676, 30.840753], [5.732591, 5.651589, 38.791351], [5.73752, 5.657047, 46.70619], [2.868244, 2.80607, 30.839295], [2.866909, 2.785089, 38.791351], [2.87297, 2.800602, 46.768147], [-0.160927, 5.662024, 24.867663], [0.0, 5.651586, 32.828681], [0.001402, 5.809095, 40.794668], [2.695808, 2.786321, 24.875617], [2.8665, 2.785086, 32.828681], [2.867688, 2.938721, 40.76865], [2.841012, 2.855709, -0.023188], [-0.004501, 5.485285, 28.847081], [0.0, 5.651586, 36.803794], [0.00354, 5.476018, 44.78093], [2.86093, 2.620162, 28.851585], [2.8665, 2.785086, 36.803794], [2.868937, 2.619429, 44.726637], [2.824201, 5.609052, 26.866128], [2.866489, 5.651584, 34.816238], [2.86893, 5.640972, 42.767183], [-0.046377, 2.74602, 26.866148], [1.1e-05, 2.785084, 34.816238], [0.002252, 2.780375, 42.768289], [2.801706, 5.653685, 22.866002], [2.865377, 5.610904, 30.857452], [2.866511, 5.651588, 38.791351], [2.873077, 5.602213, 46.74829], [5.731474, 2.744408, 30.858377], [5.732989, 2.785088, 38.791351], [5.725447, 2.725683, 46.767087]]}}, "run_times": ["r²SCAN relaxation of a strained layer in the DFT code, 4 runs (20 atoms): 23 to 56 s each on 16 vCPUs (AMD EPYC, Intel Xeon).", "r²SCAN bands and permittivity of a strained layer in the DFT code, 2 runs (20 atoms): 54 to 187 s each on 16 vCPUs (AMD EPYC, Intel Xeon).", "r²SCAN, HSE06, dielectric-dependent hybrid and spin–orbit levels of a strained layer in the DFT code, 2 runs (20 atoms): 97 to 282 s each on 16 vCPUs (AMD EPYC, Intel Xeon).", "r²SCAN relaxation of the superlattice (120 atoms): 478 s on 16 vCPUs (Intel Xeon)."]}